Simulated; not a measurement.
{"material": "amorphous SiO₂/largely crystalline HfO₂ with an oxide layer of 75% Rb and 25% Mg", "family": "dipole layers between amorphous silica and largely crystalline hafnia", "design": {"dopant": "Rb", "codopant": "Mg", "share": 25}, "added_cations_1e14_per_cm2": {"Mg": 1.81, "Rb": 5.44}, "method": "Learned potentials made this structure. NEP89 quenched the two films, and PET-MAD relaxed them, and then, with every mass set to 25 u, melted the middle of the stack at 5000 K, held it at 3200 K for 4.5 ps, cooled it to 1400 K in 9 ps and then to 100 K, and relaxed it. r²SCAN at 500 eV (PAW, Γ point, dipole correction) then relaxed it for up to 12 steps, towards 0.12 eV/Å. Atoms tagged 0 stayed where the potentials put them, and those tagged 2 moved as one body. The undoped stacks' and crystalline oxides' values were calculated beforehand in the DFT code, with the same PAW files. A threshold shift is the vacuum step of a blank, which is the same stack with a layer of HfO₂, less this stack's.", "check_against_measurements": "This method missed its check: for six elements, differences between mean shifts were 0.32 V off, where 0.25 was allowed and predicting no change gives 0.44. That supports a large change's direction, and not its size. The other quantities are unchecked. No measured shift was compared for Rb.", "limits": "There is no silicon channel, gate metal or fixed charge, and the layer was put at the interface by hand. The potentials have no explicit long-range electrostatics. PET-MAD's energies favour large dipoles more than r²SCAN's do, so it probably exaggerates differences between layers. The slab's free faces can set its gap. The melt's height is fixed by an assumed volume for each oxide, which the added thickness mostly repeats.", "note": "This is one small glass. Its step scatters from glass to glass by 0.6 to 1.2 V, depending on the layer, so only the mean of many is a prediction. A state's shares are as the DFT code divides it among the atoms, and another division would give other shares.", "zero_of_the_shifts": "The blank only adds HfO₂ to HfO₂, which should shift nothing, yet its vacuum step lies 0.26 ± 0.05 V from that of the stack with no layer, for an unknown cause. So the zero of these shifts is unsure by about that much, and those from the blank were mostly more negative than the measured ones.", "threshold_shift_of_all_cells_V": {"mean": -1.719, "standard_error": 0.12, "cells": 122, "mean_from_the_stack_with_no_layer": -1.463}, "r2SCAN": {"vacuum_step_hafnia_less_silica_eV": 0.625, "slab_gap_eV": 3.335, "highest_filled_state_shares": {"O": 0.93, "Si": 0.0, "Hf": 0.04, "Rb": 0.02, "Mg": 0.01}, "lowest_empty_state_shares": {"O": 0.58, "Si": 0.18, "Hf": 0.09, "Rb": 0.14, "Mg": 0.0}, "threshold_shift_V": -2.252, "largest_force_left_eV_per_angstrom": 0.286, "dopants": {"Mg": {"effective_coordination_number": 4.7, "oxygen_bond_angstrom": 2.028, "share_of_its_oxygens_on_Si": 0.5, "share_of_its_oxygens_on_Hf": 0.62}, "Rb": {"effective_coordination_number": 6.25, "oxygen_bond_angstrom": 2.906, "share_of_its_oxygens_on_Si": 0.7, "share_of_its_oxygens_on_Hf": 0.33}}, "Si_O_Si_bridges": 46, "oxygens_on_one_Si": 5, "O_O_bonds": 0}, "structure_from_the_learned_potentials": {"cell_angstrom": [10.5, 10.5, 29.0], "elements": "O O O Si O Si Si Si O O O O O O Si O Si Si O O O O O O Si O Si O O Si Si Si O Si O O O Si Si O O O O O O O O Si O O O Si O Si O O O O O O Si O Si O Si O Si O Si O Si O O O O O O O Hf O O O O O O Hf Hf Hf O Hf O Hf O O Hf O O O O O O O O O O Hf O O Hf O O O O Hf O Hf Hf O O O O Hf O Hf O O Hf O O O Hf Hf O O Hf Hf Hf Hf O Hf Hf O O Hf O Rb Rb Mg Rb O O O Rb Rb O Mg Rb", "tags": "1010001111111110011110001100010101011111001110111010111000000010011100001121121121221222111112221212112112221122111122222121122111112122222122211111111111111", "positions_angstrom": [[6.497, 7.807, 11.215], [4.009, 0.845, 5.732], [1.347, 2.462, 12.159], [4.506, 9.771, 5.847], [3.148, 3.468, 6.2], [2.521, 4.906, 6.796], [3.374, 5.187, 9.771], [9.08, 2.96, 9.191], [7.022, 1.769, 12.538], [10.017, 6.096, 11.399], [9.57, 1.274, 12.099], [10.462, 9.021, 13.982], [2.165, 5.949, 10.543], [8.212, 6.077, 13.307], [6.778, 2.871, 11.374], [4.399, 2.02, 8.092], [7.486, 9.611, 6.039], [4.073, 2.258, 9.731], [3.129, 1.133, 10.5], [1.547, 10.222, 12.037], [7.784, 9.88, 12.038], [7.993, 0.663, 5.898], [10.472, 0.589, 6.282], [8.596, 8.468, 5.624], [7.366, 9.119, 10.715], [7.624, 5.772, 10.374], [9.773, 7.464, 6.18], [3.448, 8.718, 5.136], [9.188, 4.302, 8.31], [2.304, 1.156, 11.938], [3.411, 1.947, 6.795], [8.427, 5.302, 11.94], [0.634, 7.739, 5.291], [10.276, 2.666, 11.685], [2.069, 1.305, 7.453], [3.35, 1.213, 13.185], [1.566, 7.6, 12.467], [1.314, 9.082, 13.213], [0.885, 6.843, 11.136], [7.827, 2.85, 10.161], [2.666, 6.396, 6.088], [0.243, 10.16, 8.678], [8.688, 8.798, 9.824], [3.245, 3.613, 10.108], [9.407, 3.891, 12.26], [9.349, 5.873, 6.108], [6.164, 9.82, 9.786], [3.754, 0.072, 14.362], [0.73, 8.053, 10.074], [8.902, 1.745, 8.176], [5.394, 2.429, 10.631], [9.834, 4.478, 6.821], [4.801, 5.74, 10.409], [8.237, 0.73, 12.853], [10.423, 2.798, 10.073], [1.863, 9.152, 6.976], [10.144, 7.732, 7.757], [6.03, 9.548, 5.266], [9.42, 3.087, 6.016], [0.948, 4.583, 6.97], [9.185, 1.55, 6.576], [3.348, 5.159, 8.153], [6.228, 6.559, 10.159], [7.209, 9.273, 7.602], [2.166, 7.961, 5.862], [8.428, 0.464, 14.393], [10.139, 8.696, 9.082], [6.838, 4.282, 12.124], [1.078, 0.036, 7.338], [4.611, 9.432, 7.445], [5.838, 8.989, 8.4], [5.655, 7.423, 8.788], [0.544, 0.742, 20.182], [3.031, 7.784, 20.073], [1.627, 4.266, 23.811], [0.68, 3.086, 17.853], [8.266, 8.011, 19.532], [4.066, 0.757, 23.861], [9.626, 4.322, 18.581], [8.136, 0.823, 19.401], [1.662, 2.519, 21.855], [8.493, 5.942, 18.066], [1.626, 0.766, 23.808], [6.879, 7.76, 23.812], [8.292, 4.306, 20.113], [5.504, 4.26, 22.338], [0.256, 4.263, 22.336], [8.172, 6.009, 23.436], [0.488, 4.209, 20.201], [7.115, 2.597, 19.567], [5.387, 2.46, 18.281], [1.845, 6.023, 19.68], [2.552, 9.368, 14.294], [4.069, 4.259, 23.862], [5.504, 0.758, 22.339], [9.317, 0.762, 23.864], [0.791, 9.17, 18.011], [1.664, 9.511, 21.854], [0.816, 0.847, 15.897], [9.32, 4.261, 23.862], [3.318, 9.437, 18.11], [0.498, 7.746, 20.178], [9.635, 2.514, 22.046], [2.672, 1.596, 18.093], [2.957, 4.1, 19.61], [8.17, 9.509, 23.437], [9.64, 9.514, 22.048], [4.387, 2.509, 22.048], [7.185, 9.692, 19.79], [3.256, 6.194, 18.166], [6.914, 6.011, 21.853], [9.638, 6.011, 22.042], [5.739, 6.083, 18.077], [4.382, 4.404, 18.26], [5.773, 7.673, 20.216], [1.994, 2.37, 16.48], [8.169, 2.511, 23.439], [4.389, 9.508, 22.046], [6.915, 9.505, 21.855], [6.878, 4.263, 23.809], [1.628, 7.76, 23.805], [4.426, 0.653, 18.752], [1.665, 6.008, 21.85], [9.79, 7.744, 18.21], [0.484, 6.007, 18.165], [4.389, 6.009, 22.046], [0.253, 0.764, 22.338], [5.798, 9.552, 18.309], [3.101, 0.649, 20.214], [3.495, 3.793, 16.49], [1.784, 9.486, 19.752], [1.651, 2.382, 19.742], [9.32, 7.759, 23.858], [8.156, 3.126, 17.875], [0.256, 7.76, 22.334], [5.507, 7.758, 22.339], [2.92, 6.008, 23.434], [2.919, 2.51, 23.437], [4.069, 7.758, 23.862], [7.115, 6.012, 19.652], [2.92, 9.507, 23.436], [6.912, 2.509, 21.856], [6.876, 0.76, 23.809], [4.477, 7.769, 18.68], [9.163, 8.522, 16.539], [3.912, 8.791, 11.27], [4.086, 4.027, 13.135], [9.807, 10.098, 15.466], [6.574, 1.067, 16.104], [3.489, 0.795, 15.801], [5.162, 9.959, 14.125], [5.762, 0.79, 20.268], [7.268, 4.842, 15.694], [10.489, 6.38, 14.711], [5.75, 4.37, 20.043], [2.032, 9.966, 16.657], [7.204, 8.291, 14.371]]}, "structure_after_r2SCAN": {"cell_angstrom": [10.5, 10.5, 29.0], "elements": "O O O Si O Si Si Si O O O O O O Si O Si Si O O O O O O Si O Si O O Si Si Si O Si O O O Si Si O O O O O O O O Si O O O Si O Si O O O O O O Si O Si O Si O Si O Si O Si O O O O O O O Hf O O O O O O Hf Hf Hf O Hf O Hf O O Hf O O O O O O O O O O Hf O O Hf O O O O Hf O Hf Hf O O O O Hf O Hf O O Hf O O O Hf Hf O O Hf Hf Hf Hf O Hf Hf O O Hf O Rb Rb Mg Rb O O O Rb Rb O Mg Rb", "tags": "1010001111111110011110001100010101011111001110111010111000000010011100001121121121221222111112221212112112221122111122222121122111112122222122211111111111111", "positions_angstrom": [[6.479, 7.756, 11.199], [4.009, 0.845, 5.732], [1.28, 2.42, 12.156], [4.506, 9.771, 5.847], [3.148, 3.468, 6.2], [2.521, 4.906, 6.796], [3.365, 5.16, 9.765], [9.048, 2.967, 9.183], [6.998, 1.739, 12.461], [10.006, 5.994, 11.21], [9.498, 1.233, 11.897], [10.591, 8.877, 14.263], [2.171, 5.935, 10.534], [8.275, 6.109, 13.169], [6.722, 2.86, 11.335], [4.399, 2.02, 8.092], [7.486, 9.611, 6.039], [4.011, 2.223, 9.73], [3.016, 1.1, 10.444], [1.41, 10.17, 12.038], [7.785, 9.81, 12.028], [7.993, 0.663, 5.898], [10.472, 0.589, 6.282], [8.596, 8.468, 5.624], [7.351, 9.069, 10.714], [7.608, 5.734, 10.293], [9.773, 7.464, 6.18], [3.448, 8.718, 5.136], [9.188, 4.302, 8.31], [2.207, 1.089, 11.907], [3.411, 1.947, 6.795], [8.451, 5.296, 11.832], [0.634, 7.739, 5.291], [10.232, 2.637, 11.634], [2.069, 1.305, 7.453], [3.305, 1.167, 13.086], [1.439, 7.54, 12.432], [1.262, 9.005, 13.219], [0.855, 6.801, 11.069], [7.761, 2.872, 10.102], [2.666, 6.396, 6.088], [0.243, 10.16, 8.678], [8.677, 8.765, 9.811], [3.195, 3.59, 10.089], [9.37, 3.858, 12.23], [9.349, 5.873, 6.108], [6.16, 9.799, 9.789], [3.84, -0.003, 14.171], [0.738, 8.036, 10.034], [8.902, 1.745, 8.176], [5.33, 2.385, 10.623], [9.834, 4.478, 6.821], [4.792, 5.71, 10.382], [8.22, 0.704, 12.76], [10.408, 2.83, 10.034], [1.863, 9.152, 6.976], [10.144, 7.732, 7.757], [6.03, 9.548, 5.266], [9.42, 3.087, 6.016], [0.948, 4.583, 6.97], [9.185, 1.55, 6.576], [3.348, 5.159, 8.153], [6.213, 6.529, 10.134], [7.209, 9.273, 7.602], [2.166, 7.961, 5.862], [8.496, 0.507, 14.275], [10.13, 8.696, 9.079], [6.789, 4.276, 12.077], [1.078, 0.036, 7.338], [4.611, 9.432, 7.445], [5.838, 8.989, 8.4], [5.655, 7.423, 8.788], [-0.058, 0.838, 19.44], [2.404, 7.819, 19.377], [1.004, 4.34, 23.106], [0.043, 3.243, 17.058], [7.646, 7.972, 19.124], [3.443, 0.831, 23.155], [9.017, 4.425, 17.935], [7.534, 0.87, 18.741], [1.039, 2.594, 21.149], [7.905, 6.07, 17.407], [1.003, 0.84, 23.102], [6.256, 7.835, 23.106], [7.676, 4.392, 19.448], [4.88, 4.334, 21.632], [-0.368, 4.337, 21.63], [7.549, 6.083, 22.73], [-0.109, 4.256, 19.496], [6.519, 2.65, 18.918], [4.886, 2.579, 17.563], [1.282, 6.081, 18.974], [2.635, 9.27, 14.122], [3.446, 4.333, 23.156], [4.88, 0.832, 21.633], [8.693, 0.836, 23.158], [0.213, 9.299, 17.215], [1.041, 9.585, 21.148], [0.733, 0.908, 15.198], [8.696, 4.335, 23.156], [2.724, 9.485, 17.522], [-0.126, 7.893, 19.47], [9.012, 2.588, 21.34], [2.229, 1.918, 17.424], [2.362, 4.228, 18.916], [7.547, 9.583, 22.731], [9.017, 9.588, 21.342], [3.764, 2.583, 21.342], [6.581, 9.726, 19.089], [2.658, 6.261, 17.424], [6.29, 6.086, 21.147], [9.015, 6.086, 21.337], [5.149, 6.122, 17.393], [3.835, 4.473, 17.587], [5.134, 7.722, 19.53], [1.44, 2.595, 15.845], [7.546, 2.585, 22.733], [3.765, 9.582, 21.34], [6.292, 9.58, 21.149], [6.255, 4.337, 23.103], [1.005, 7.834, 23.1], [3.88, 0.733, 17.925], [1.041, 6.082, 21.144], [9.122, 7.825, 17.752], [-0.109, 6.11, 17.499], [3.766, 6.083, 21.34], [-0.371, 0.839, 21.632], [5.218, 9.544, 17.612], [2.49, 0.738, 19.425], [2.967, 3.946, 15.701], [1.193, 9.594, 19.034], [1.099, 2.446, 19.08], [8.697, 7.833, 23.152], [7.63, 3.166, 17.243], [-0.368, 7.834, 21.628], [4.884, 7.832, 21.633], [2.296, 6.082, 22.728], [2.295, 2.585, 22.731], [3.445, 7.832, 23.156], [6.501, 6.089, 19.004], [2.297, 9.582, 22.73], [6.289, 2.584, 21.15], [6.252, 0.834, 23.103], [3.874, 7.822, 18.004], [8.221, 9.004, 16.488], [3.887, 8.767, 11.276], [3.856, 4.048, 13.054], [9.617, 10.089, 15.566], [6.555, 0.896, 15.862], [3.622, 0.61, 15.638], [5.175, 9.887, 13.68], [5.15, 0.842, 19.527], [6.884, 4.518, 14.98], [10.617, 6.106, 14.668], [5.122, 4.435, 19.37], [1.731, 9.891, 15.918], [6.967, 8.096, 14.327]]}, "run_times": ["melt and quench of 2 cells with the learned potential PET-MAD, 64 runs (157 atoms): 2,213 to 6,063 s each on 4 vCPUs (AMD EPYC, Intel Xeon).", "r²SCAN relaxation, 122 runs (157 atoms): 121 to 1,077 s each on 16 vCPUs (AMD EPYC, Intel Xeon).", "HSE06 single point, 4 runs (157 atoms): 434 to 821 s each on 16 vCPUs (AMD EPYC, Intel Xeon)."]}